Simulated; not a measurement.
{"formula": "BiScTe3", "space_group": "R3m", "property": "effective masses", "method": {"name": "r²SCAN+rVV10 without spin–orbit coupling or phonons, as the bare bands' conductivity masses, averaged over each edge's carriers at 300 K", "program": "The DFT code and BoltzTraP2 26.3.1", "known_error": "In our tests on two lead chalcogenides, of whose gaps spin–orbit coupling takes much, masses without it were about four times the measured ones or more."}, "notes": ["A carrier's mass is the harmonic mean over directions.", "The distance to the next band is the least at one k-point, among the states within 0.1 eV of the edge.", "Coordinates of k are in the reciprocal axes of the conventional cell.", "The remaining notes are on the crystal's structure and ground state.", "Without spin–orbit coupling, the gap in r²SCAN+rVV10 of a compound of Pb, Bi or Po can be far wider than the real one, as it is in PbTe and Bi₂Te₃.", "With spin–orbit coupling a gap in r²SCAN+rVV10 is usually too narrow, so it needn't be nearer the real one than the gap without."], "caution": "Some of these results are doubtful; see the notes after them.", "values": {"electron_mass_mₑ": 1.1, "electron_masses_by_direction_mₑ": {"in the ab plane": 1.3, "along c": 0.93}, "electron_density_of_states_mass_mₑ": 3.1, "effective_density_of_conduction_states_at_300_K_per_cm3": 1.4e+20, "conduction_bottom_at": "zone-boundary point k = (0, 0.5, 1)", "distance_to_the_next_conduction_band_eV": 0.42, "hole_mass_mₑ": 0.49, "hole_masses_by_direction_mₑ": {"in the ab plane": 0.6, "along c": 0.36}, "hole_density_of_states_mass_mₑ": 0.61, "effective_density_of_valence_states_at_300_K_per_cm3": 1.2e+19, "valence_top_at": "zone-boundary point k = (0, 0, 1.5)", "distance_to_the_next_valence_band_eV": 0.3}, "structure": {"cell": {"a": 4.248, "c": 30.96}, "sites": [["Bi", "3a", 0, 0, 0], ["Sc", "3a", 0, 0, 0.2038], ["Te", "3a", 0, 0, 0.3895], ["Te", "3a", 0, 0, 0.5946], ["Te", "3a", 0, 0, 0.8221]], "relaxed_in": "r²SCAN+rVV10", "starting_structure": "a calculated one, made by putting other elements into a structure from the Materials Project or the Crystallography Open Database and relaxing it with the learned potential PET-OMat"}, "ground_state": {"method": "r²SCAN+rVV10", "program": "dft", "energy_above_hull_meV_per_atom": 23, "magnetic_order": "none"}, "notes_on_the_results": {"notes": ["Spin–orbit coupling, which is left out, takes much of HSE06's gap, so the real masses may be far from these, and even several times lighter.", "With spin–orbit coupling HSE06 leaves little or no gap, so the real crystal may be a semimetal without these band edges."]}, "run_times": {"this_property": ["r²SCAN+rVV10 single point with band energies, 2 runs (5 atoms, 64 k-points): 21 s (bands at 48 k-points) and 21 s (bands at 122 k-points) on 4 vCPUs (AMD EPYC).", "r²SCAN+rVV10 single point with band energies, 4 runs (5 atoms, 64 k-points): from 12 s (bands at 262 k-points) to 36 s (bands at 261 k-points) on 16 vCPUs, summing to 79 s.", "BoltzTraP2, band interpolation and Boltzmann transport (5 atoms, 6 bands, 653 irreducible k-points): 28 s on 4 vCPUs (AMD EPYC).", "Together these used 26 vCPU-minutes."]}}